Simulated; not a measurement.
{"formula": "Fe3Rh2Ir3", "space_group": "Pmmm", "property": "magnetocrystalline anisotropy and orbital moments", "method": {"name": "r²SCAN with spin–orbit coupling, in the projected form, by second variation, summed by tetrahedra", "program": "dft", "known_error": "On 20 ferromagnetic metals in our tests, given their measured structures and orders, it had the measured easy direction for 16 and the anisotropy constant within a factor of two for 10, but another order can reverse its sign. r²SCAN has no unique form for spins that can tilt. On 60 random magnets with small cells, in the DFT code but with smearing, older PAW data and coarser k-meshes, the spin–orbit part in its multicollinear form, which we trust less, differed from the projected form's by a median of 21%, and had the other sign for 6. In the projected form, second variation came within 10% of self-consistent runs for 56 of the 58 of those that had both."}, "notes": ["The anisotropy field is 2K/M, the magnetic hardness is √(K/μ₀M²), and the bound on the energy product is for a coercivity as large as that field.", "With so heavy an element, second variation can be a third off a self-consistent result.", "The anisotropy is for 0 K, and includes the dipolar energy. We haven't tested the orbital moments against measurements.", "The remaining notes are on the crystal's structure and ground state.", "r²SCAN puts the magnetic metals Cr, Fe and Co too low in energy beside many of their compounds, so one that has been made can seem unstable, most of all where that element is among its competing phases.", "r²SCAN can give a metal moments that are too large, or that the real one lacks, and can choose the wrong order."], "values": {"anisotropy_constant_MJ_per_m3": 4.56, "anisotropy_energy_meV_per_magnetic_atom": 1.0, "easy_axis": "a", "hard_axis": "c", "direction_is_clear_of_the_k_point_error": true, "anisotropy_field_T": 32, "magnetic_hardness_parameter": 6.62, "bound_on_the_energy_product_kJ_per_m3": 26, "spin_magnetisation_T": 0.36, "orbital_moments_μB": {"spins along a": {"Fe1": 0.065, "Fe2": 0.072, "Fe3": 0.096, "Rh": 0.002, "Ir1": 0.008, "Ir2": 0.007}, "spins along b": {"Fe1": 0.079, "Fe2": 0.091, "Fe3": 0.068, "Rh": 0.012, "Ir1": -0.017, "Ir2": 0.007}}}, "structure": {"cell": {"a": 3.847, "b": 3.849, "c": 7.244}, "sites": [["Fe", "1a", 0, 0, 0], ["Fe", "1c", 0, 0, 0.5], ["Fe", "1f", 0.5, 0.5, 0], ["Rh", "2r", 0, 0.5, 0.2425], ["Ir", "1h", 0.5, 0.5, 0.5], ["Ir", "2s", 0.5, 0, 0.2418]], "relaxed_in": "r²SCAN", "starting_structure": "a calculated one from the Alexandria database"}, "ground_state": {"method": "r²SCAN", "program": "dft", "energy_above_hull_meV_per_atom": 64, "magnetic_order": "ferrimagnetic"}, "notes_on_the_results": {"notes": ["In the calculated order, spins are opposed in all of the Fe1–Fe3 pairs at 2.72 Å and in all of the Fe1–Fe2 pairs at 3.62 Å. An element's sites are numbered as they come in the structure. The real crystal's pattern can be another.", "Spin–orbit coupling is added to the collinear state by second variation. In r²SCAN the spin moments within atomic spheres are Fe1 −3.22, Fe2 3.25, Fe3 3.07, Rh 0.07, Ir1 0.03, Ir2 0.09 μB.", "The easiest direction is a. Spins along b cost 1.02 meV per magnetic atom more, and along c, the hardest, 3.00. The barrier between the first two is K = 4.56 MJ/m³, to within about 0.18 from the k-points and how they are summed.", "In meV per magnetic atom, the energy along b less that along a is made of +1.00 from spin–orbit coupling in second variation with smearing, +0.02 from removing the smearing and +0.00 from the dipolar fields between the atoms (without a sample's shape). Half the change in each element's spin–orbit energy is Fe −0.18, Rh +0.23, Ir +0.96. That splits what two elements cause together equally between them, and would add up to the first part if second order were exact.", "Orbital moments are means over a site's atoms, projected on orthogonalised (Löwdin) atomic orbitals, in second variation, and positive where parallel to the atom's spin.", "The dipolar part is summed over the spin density of the run without spin–orbit coupling. It leaves out each atom's field on itself, taking an atom to be all the points that lie nearest to it.", "In its projected form, r²SCAN sees the spin density only along the direction that is being tested, so a tilt of the spins away from that direction has no exchange field.", "The finest k-mesh has 13,230 points. The directions' energies are summed on it by tetrahedra, which have no smearing but converge more slowly with the k-mesh. The density, the spin and orbital moments and the elements' shares have a Gaussian smearing of 0.1 eV. The PAW data and the cutoff, of 627 eV, are the defaults of the DFT code."]}, "run_times": {"this_property": ["r²SCAN single point (8 atoms, 490 k-points, spin-polarised): 21 s on 8 vCPUs (Intel Xeon).", "NumPy and SciPy, dipolar sum over the spin density: 3 s on 8 vCPUs (Intel Xeon).", "r²SCAN single point with force-theorem magnetic anisotropy, continued from the converged state, 2 runs (8 atoms, 490 k-points, spin-polarised): 3.3 min (3,920-point k-mesh for the non-self-consistent bands) and 7.4 min (13,230-point k-mesh for the non-self-consistent bands) on 8 vCPUs (Intel Xeon).", "Together these used 89 vCPU-minutes."]}}